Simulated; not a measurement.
{"formula": "TiFeIrAl", "space_group": "F-43m", "property": "lattice thermal conductivity", "of": {"temperature_K": 300}, "method": {"name": "the phonons' Boltzmann equation with three-phonon, four-phonon and isotope scattering, and wave-like tunnelling between branches, on forces from r²SCAN", "program": "The DFT code, phono3py 4.13 and FourPhonon 1.3, with our own scripts for the force constants", "known_error": "In our test of r²SCAN near 300 K on 44 crystals that are bonded in three dimensions, it lay typically 13% above single crystals' measured values and 50% above polycrystals', and one in ten was off by a factor of 2."}, "notes": ["The conductivity is a mean over directions, for the perfect lattice as it is at 0 K, whether or not that survives to this temperature.", "The force constants were fitted to the forces in 84 randomly displaced supercells, with Born charges found by perturbation theory with r²SCAN.", "The strongest bonds set the cubic forces' share, which says little of a loosely held atom.", "The carriers' medians are weighted by the heat that each mode carries, and that of the free path needn't be the product of the other two. These medians follow whichever modes still carry the heat, so more scattering can raise them.", "Branches are counted from the lowest at each wavevector.", "The phonons' mesh has 3,375 wavevectors, and a listed mode's share of the heat is that of all its equivalent wavevectors together. The modes nearest Γ also stand for the longer waves that the mesh misses, so their shares, and those of the lowest frequencies, depend on the mesh.", "The grains' walls are taken to scatter every phonon.", "The crystal is taken as perfectly ordered, and any mixing of its elements on one kind of site, as in a solid solution, would usually lower the conductivity, and greatly if their masses differ widely.", "Wavevectors q are in the reciprocal axes of the conventional cell.", "The values leave out spin–orbit coupling.", "The remaining notes are on the crystal's structure and ground state.", "In an intermetallic compound, boride, carbide or silicide of a transition metal, the gap in r²SCAN can be too wide as well as too narrow."], "structure": {"cell": {"a": 5.946}, "sites": [["Ti", "4a", 0, 0, 0], ["Fe", "4c", 0.25, 0.25, 0.25], ["Ir", "4d", 0.75, 0.75, 0.75], ["Al", "4b", 0.5, 0.5, 0.5]], "relaxed_in": "r²SCAN", "starting_structure": "a calculated one from the Open Quantum Materials Database"}, "values": {"conductivity_W_per_m_K": 27, "isotopically_pure_conductivity_W_per_m_K": 28, "conductivity_in_100_nm_grains_W_per_m_K": 14, "frequency_below_which_heat_is_carried_in_100_nm_grains_cm-1": {"50%": 118, "90%": 301}, "percent_of_heat_by_the_lowest_three_branches_in_100_nm_grains": 76, "lattice_thermal_diffusivity_mm2_per_s": 9.7, "isochoric_heat_capacity_MJ_per_m3_K": 2.77, "heat_carriers": {"median_free_path_nm": 91, "median_speed_km_per_s": 3.3, "median_lifetime_ps": 22, "percent_of_heat_capacity_that_carries_half_the_heat": 1.6}, "frequency_below_which_heat_is_carried_cm-1": {"50%": 88, "90%": 257}, "percent_of_heat_by_frequency_cm-1": {"0 to 50": 25, "50 to 100": 33, "100 to 150": 26, "150 to 200": 3, "200 to 250": 3, "250 to 300": 4, "300 to 350": 3, "over 350": 3}, "percent_of_heat_by_branch": {"1": 26, "2": 25, "3": 35, "4": 1, "5": 1, "6": 1, "7 to 12": 10}, "modes_that_carry_the_most_heat": [{"branch": 3, "at": "q = (1/15, 1/15, 1/15)", "equivalent_wavevectors": 8, "frequency_cm-1": 42, "speed_km_per_s": 6.3, "lifetime_ps": 140, "percent_of_heat": 6.9}, {"branch": 3, "at": "q = (1/5, 1/15, 1/15)", "equivalent_wavevectors": 24, "frequency_cm-1": 77, "speed_km_per_s": 5.6, "lifetime_ps": 47, "percent_of_heat": 4.1}, {"branch": 3, "at": "q = (2/15, 0, 0)", "equivalent_wavevectors": 6, "frequency_cm-1": 47, "speed_km_per_s": 6.1, "lifetime_ps": 110, "percent_of_heat": 3.5}, {"branch": 3, "at": "q = (2/15, 2/15, 0)", "equivalent_wavevectors": 12, "frequency_cm-1": 66, "speed_km_per_s": 5.9, "lifetime_ps": 58, "percent_of_heat": 3.0}, {"branch": 1, "at": "q = (1/5, 1/15, 1/15)", "equivalent_wavevectors": 24, "frequency_cm-1": 46, "speed_km_per_s": 3.5, "lifetime_ps": 69, "percent_of_heat": 2.4}, {"branch": 2, "at": "q = (1/5, 1/15, 1/15)", "equivalent_wavevectors": 24, "frequency_cm-1": 46, "speed_km_per_s": 3.7, "lifetime_ps": 59, "percent_of_heat": 2.2}, {"branch": 1, "at": "q = (1/15, 1/15, 1/15)", "equivalent_wavevectors": 8, "frequency_cm-1": 24, "speed_km_per_s": 3.6, "lifetime_ps": 110, "percent_of_heat": 1.8}, {"branch": 2, "at": "q = (1/15, 1/15, 1/15)", "equivalent_wavevectors": 8, "frequency_cm-1": 24, "speed_km_per_s": 3.6, "lifetime_ps": 110, "percent_of_heat": 1.8}], "heat_capacity_weighted_anharmonic_linewidth_percent_of_frequency": 0.28, "cubic_forces_at_classical_thermal_displacements_percent_of_harmonic": 9, "four_phonon_percent_of_heat_carrying_phonons_scattering": 2, "tunnelling_percent_of_conductivity": 0}, "ground_state": {"method": "r²SCAN", "program": "dft", "energy_above_hull_meV_per_atom": 0, "magnetic_order": "none"}, "notes_on_the_results": {"notes": ["The conductivity would be 2% higher without four-phonon scattering, and 3% lower in the relaxation-time approximation.", "Our own correction for the longest sound waves, which phono3py's mesh samples poorly, gives 9% of the conductivity.", "By the fitted force constants, the lowest optical mode at Γ is 240 cm⁻¹, with 43% of its kinetic energy on Fe, 38% on Ir and 13% on Ti; and the lowest mode of the waves that double the cell, at L, is 124 cm⁻¹, moving the atoms mostly across the wavevector, with 89% of its kinetic energy on Ir. A mode can be low because its atoms are heavy, so these shares needn't show which atom is held most loosely.", "A separate calculation of its harmonic spectrum, by frozen waves, found no imaginary mode at its own wavevectors."]}, "run_times": {"this_property": ["Drawing of randomly displaced supercells: 1 s on 4 vCPUs (Intel Xeon).", "r²SCAN single point, 84 runs: from 13 s (16 atoms, 3×3×3 k-mesh) to 38 s (32 atoms, 18 k-points) on 4 vCPUs (AMD EPYC), summing to 34 min.", "r²SCAN single point, 4 runs (32 atoms): from 19 s (32 k-points) to 23 s (36 k-points) on 16 vCPUs (AMD EPYC), summing to 84 s.", "r²SCAN DFPT permittivity and Born charges with their ground state (4 atoms, 9×9×9 k-mesh, 14×14×14 k-mesh for the density and further k-points of its own for the field's response): 38 s on 4 vCPUs (AMD EPYC).", "phono3py and FourPhonon, phonon Boltzmann transport with three-phonon scattering and randomly sampled four-phonon processes, after a fit of force constants to given forces (4 atoms, 3,375 three-phonon q-points): 2.3 min on 16 vCPUs (AMD EPYC).", "Together these used 3.3 vCPU-hours."]}}